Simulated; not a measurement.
{"formula": "Ti2Cr3Si", "space_group": "P6_3/mmc", "property": "Bader charges", "method": {"name": "r²SCAN, with Bader's analysis of the density", "program": "our DFT code", "known_error": "In our tests on over 100 crystals, our DFT code's and VASP's mean charges of an element differed by 0.01 e in the median, and by about 0.3 e at most, in perchlorates, where our DFT code's match a calculation with all the electrons."}, "notes": ["A Bader charge is not an oxidation state: in a salt it's usually smaller, and in an alloy it also counts how the atoms share the space.", "Our own script averages the atoms' charges, and gives any maximum of the density on a bond between two like atoms of a non-metal or metalloid to those atoms.", "Electrons between the atoms, as in an electride, count as an atom's unless the density has a maximum there.", "The remaining notes are on the crystal's structure and ground state.", "r²SCAN puts the magnetic metals Cr, Fe and Co too low in energy beside many of their compounds, so one that has been made can seem unstable, most of all where that element is among its competing phases."], "structure": {"cell": {"a": 4.772, "c": 8.036}, "sites": [["Ti", "4f", "1/3", "2/3", 0.0626], ["Cr", "6h", 0.827, 0.654, 0.25], ["Si", "2a", 0, 0, 0]], "relaxed_in": "r²SCAN", "starting_structure": "a calculated one from the Materials Project"}, "values": {"mean_charges_e": {"Ti": 1.26, "Cr": -0.41, "Si": -1.29}, "mean_basin_volumes_Å3": {"Ti": 10.4, "Cr": 13.7, "Si": 17.2}}, "ground_state": {"method": "r²SCAN", "program": "our DFT code", "energy_above_hull_meV_per_atom": 140, "magnetic_order": "none"}, "run_times": {"this_property": ["Our DFT code, r²SCAN single point with Bader charges (12 atoms, 726 k-points): 33 s on 4 vCPUs (AMD EPYC)."]}}